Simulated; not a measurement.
{"formula": "Ag3InBr8", "space_group": "C2/m", "property": "band gap", "method": {"name": "HSE06, without phonons or spin–orbit coupling", "program": "dft", "known_error": "In our tests HSE06 left no gap in two magnets that are measured to have one of about 1 eV or more."}, "notes": ["The calculation keeps the crystal's symmetry, so it could miss a gap that needs orbitals or charges to order, or atoms to pair.", "The remaining notes are on the crystal's structure and ground state.", "Without a U, r²SCAN+rVV10 can turn an insulating oxide or halide with moments into a metal.", "r²SCAN+rVV10 can give a metal moments that are too large, or that the real one lacks, and can choose the wrong order."], "caution": "The crystal's structure or ground state is in some doubt; see the notes after the results.", "values": {"band_gap_eV": 0.0, "sizes_of_the_largest_moments_within_atomic_spheres_μB": {"Ag": 0.22, "Br": 0.2}}, "structure": {"cell": {"a": 13.655, "b": 7.628, "c": 7.336, "beta": 119.37}, "sites": [["Ag", "2a", 0, 0, 0], ["Ag", "4f", 0.25, 0.25, 0.5], ["In", "2b", 0, 0.5, 0], ["Br", "4i", 0.2532, 0, 0.2588], ["Br", "4i", 0.2662, 0, 0.7798], ["Br", "8j", 0.0065, 0.2523, 0.7511]], "relaxed_in": "r²SCAN+rVV10", "starting_structure": "a calculated one from the Alexandria database"}, "ground_state": {"method": "r²SCAN+rVV10", "program": "dft", "energy_above_hull_meV_per_atom": 17, "band_gap_eV": 0.0, "magnetic_order": "antiferromagnetic", "kind_of_order_is_decided_in_this_method": false}, "notes_on_the_results": {"notes": ["The remaining notes are on the crystal's structure and ground state.", "The magnetic order is undecided, since the lowest states are too close to rank with confidence."]}, "run_times": {"this_property": ["HSE06 single point with band energies (24 atoms, 24 k-points, bands at 9 k-points, spin-polarised): 2.2 min on 32 vCPUs (Intel Xeon).", "PBEsol+U single point (24 atoms, 4 k-points, spin-polarised): 12 s on 4 vCPUs (Intel Xeon).", "HSE06 single point (24 atoms, 24 k-points, spin-polarised): 90 s on 32 vCPUs (Intel Xeon).", "Together these used 2.0 vCPU-hours."]}}